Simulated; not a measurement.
{"formula": "K2CeUS4", "space_group": "P2/m", "property": "band gap", "method": {"name": "HSE06, without phonons or spin–orbit coupling", "program": "dft", "known_error": "We have no test on such magnets, and in our tests on four magnetic dioxides of actinides HSE06 missed the measured gap by 0.3 eV on average."}, "notes": ["The least direct gap is taken within one spin.", "HSE06 with spin–orbit coupling isn't set up here for magnets.", "Spin–orbit coupling, which is left out, splits a partly filled f shell, and may change this gap markedly.", "Coordinates of k are in the reciprocal axes of the conventional cell.", "The remaining notes are on the crystal's structure and ground state.", "r²SCAN leaves the 4f electron of trivalent Ce at the Fermi level, which can make an insulator a metal. A partly filled 4f shell has several states in r²SCAN, and a calculation can end in one that is up to 0.1 eV per atom above the lowest.", "A partly filled 5f shell has several states in r²SCAN, and a calculation can end in one that is up to 0.1 eV per atom above the lowest, with another gap and another ranking of the magnetic orders.", "The ground state's moments on uranium are the spins alone, without the orbital moments that spin–orbit coupling brings. The real moments on uranium, and their order, may be quite different, or they may vanish.", "r²SCAN puts the filled 5f levels of uranium too high and the empty ones too low, which can close a gap, and then makes its magnetic order unreliable.", "r²SCAN+rVV10 can give a metal moments that are too large, or that the real one lacks, and can choose the wrong order."], "caution": "The crystal's structure or ground state is in some doubt; see the notes after the results.", "structure": {"cell": {"a": 7.239, "b": 4.174, "c": 7.665, "beta": 108.29}, "sites": [["K", "1a", 0, 0, 0], ["K", "1e", 0.5, 0.5, 0], ["Ce", "1f", 0, 0.5, 0.5], ["U", "1g", 0.5, 0, 0.5], ["S", "2m", 0.2414, 0, 0.7106], ["S", "2n", 0.2675, 0.5, 0.2908]], "relaxed_in": "r²SCAN+rVV10", "starting_structure": "a calculated one from the Alexandria database"}, "values": {"band_gap_eV": 0.71, "gap_type": "indirect, but nearly direct", "valence_top_at": "Γ", "conduction_bottom_at": "zone-boundary point k = (0.5, 0.5, −0.5)", "least_direct_gap_eV": 0.74, "least_direct_gap_at": "Γ", "band_gap_with_spin_orbit_eV": null}, "ground_state": {"method": "r²SCAN+rVV10", "program": "dft", "energy_above_hull_meV_per_atom": 0, "band_gap_eV": 0.0, "band_gap_with_spin_orbit_eV": 0.0, "magnetic_order": "ferromagnetic", "kind_of_order_is_decided_in_this_method": false}, "notes_on_the_results": {"notes": ["Both edges belong to the majority spin.", "The structure was relaxed as a metal's, since r²SCAN+rVV10 leaves it no gap.", "The remaining notes are on the crystal's structure and ground state.", "The magnetic order is undecided, since an order that lay near or below parallel spins in rougher runs has no final run on this structure.", "The ground state's bands, in r²SCAN+rVV10, touch or overlap only slightly, and that functional can close a real gap.", "Spin–orbit coupling takes the ground state's density of states at the Fermi level from 0.03 to 0.08 per eV per atom."]}, "run_times": {"this_property": ["HSE06 single point with band energies, 3 runs (8 atoms, 72 k-points, spin-polarised): from 16 min to 73 min (both of those: bands at 5 k-points) on 16 vCPUs (Intel Xeon), summing to 2.6 h.", "PBEsol+U single point, 2 runs (8 atoms, 12 k-points, spin-polarised): 17 s to 3.3 min each on 4 vCPUs (Intel Xeon).", "PBEsol+U search for the lowest filling of the orbitals (8 atoms, 12 k-points, spin-polarised, light settings): 82 s on 4 vCPUs (Intel Xeon).", "Together these used 43 vCPU-hours."]}}